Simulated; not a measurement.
{"material": "amorphous Ta₂O₅", "defect": "Nb in place of Ta", "method": "These results are calculated by density functional theory, in the hybrid HSE06 unless a key names another functional. The film is modelled by 6 periodic cells, with no surface, which were chosen from 8 for a low energy and a wide gap. First the learned potential PET-MAD-S 1.6 quenched them from the melt at about 70 K/ps, with springs to keep hot anions from pairing. r²SCAN then aged each by keeping whichever of over 100 local disturbances lowered it, and r²SCAN+rVV10 relaxed it to zero stress. Plain r²SCAN then relaxed its atoms once more. Each site is a random Ta atom of a cell. The film only relaxes about the defect, and isn't melted or annealed with it, so an impurity that was there during growth may be bonded otherwise. Our plane-wave PAW DFT code relaxed each charge at fixed volume and spin, first in r²SCAN (500 eV) from distorted starts and from the neighbouring charges' structures, and then in HSE06 (450 eV) from the best of those, at Γ. Spin–orbit coupling and zero-point motion are left out. Charged cells have Kumagai and Oba's correction, and vertical levels that of Gake et al., both in our own code, with the film's dielectric constants from perturbation theory in r²SCAN, at Γ in one to three of its cells.", "known_error": "In our tests, mostly on vacancies, H and main-group guests in oxides and nitrides, a site's thermodynamic level in HSE06 moved by 0.05 eV in VASP at the same structures (root mean square), by 0.2 in a cell four times as large, and by 0.2 with 60% more starts, which moved a mean of six sites by 0.1. Most hardly moved, and a few by 1 eV or more. Those starts moved HSE06's vertical levels by 0.4 eV, and formation energies in both HSE06 and r²SCAN by 0.2, apart from two sites in Si₃N₄. Where we compared them, HSE06's gaps of such cells lay from about 1.5 eV under measured ones (SiO₂ and AlN) to about 1 over (Nb₂O₅), so whether a level near an edge is in a real film's gap isn't settled.", "check_against_measurements": "In HSE06, eleven vertical levels in amorphous oxides were 0.9 eV from measured absorption, photoemission and detrapping energies (root mean square), which misses our bar of 0.6, though an absorption also has the attraction that these leave out. The error in a change was 1.2 eV, against 2.1 for predicting none. HSE06's thermodynamic levels in two silicate glasses failed against redox potentials in melts: under 80% of pairs were in order, and changes were worse than predicting none. A melt compensates each charge and these cells don't, and the errors follow the defect's charge, by about 1 eV for each unit.", "definitions": "A level is the Fermi level at which two relaxed charges are equal in energy, whatever barrier lies between them. A vertical level keeps the atoms of its first charge, and has no attraction between electron and hole. Each method's edges are its own highest filled and lowest empty levels of the same cell with nothing added. They can be tail states, and they and the film's own traps can lie on the miscoordinated atoms that a fast quench leaves. U is the level at which a charge gains an electron less that at which it loses one. It is given only at sites where every carrier is on or beside the defect, and the spin on the Nb changes in both steps with no bond between anions made or broken, so its mean needn't be the difference of the mean levels. A carrier counts as spread if under about half of it lies in a sphere of 15 atoms' volume. So small a cell can't hold a shallow, hydrogen-like state. A state with no unpaired electron is spin-restricted. Each method has its own state of each charge, which is the lowest that it found, except that one with a spread carrier has to be 0.7 eV lower to count, and one with a carrier trapped elsewhere 0.5 eV. Charges that weren't tried can be lower, as the film itself can trap further carriers. A bond is any contact within 0.45 Å of the covalent radii's sum that no third atom bridges at over 80°. Formation energies have the Fermi level at the method's own valence edge, and exchange atoms with bcc Nb and bcc Ta. They leave out what the glass itself gained, where undoing the defect shows a gain. If the Nb held all the change, its formal valence would be the charge plus 5. An atom's spin or share is that in its Voronoi cell.", "charges_tried": ["+1", "0", "−1", "−2"], "site": "1 of 6", "place_angstrom": [10.36, 4.92, 1.32], "bonds_of_the_Ta_that_was_there_in_r2scan": "O at 1.87, O at 1.90, O at 1.95, O at 2.09, O at 2.10, O at 2.13 Å", "the_host_cells_atoms_by_number_of_bonds_in_r2scan": {"O": {"2": 53, "3": 22}, "Ta": {"5": 9, "6": 20, "7": 1}}, "structure_before_relaxing_made_from_the_r2scan_host": {"lattice_angstrom": [[11.413, -0.349, -0.217], [-0.349, 11.32, 0.13], [-0.217, 0.13, 11.125]], "positions_angstrom": {"O1": [8.39, 8.03, 9.64], "O2": [5.21, 3.06, 1.51], "O3": [7.69, 10.3, 8.72], "O4": [4.25, 1.83, 8.13], "O5": [6.27, 1.08, 4.28], "O6": [5.85, 6.81, 9.1], "O7": [4.13, 5.44, 6.31], "O8": [10.69, 1.02, 4.06], "O9": [8.63, 0.53, 6.04], "O10": [5.92, 9.08, 10.5], "O11": [3.2, 9.25, 10.87], "O12": [-0.06, 3.34, 7.17], "O13": [9.57, 10.36, 0.02], "O14": [6.86, 10.73, 1.04], "O15": [0.57, 10.47, 2.25], "O16": [1.5, 1.7, 1.94], "O17": [8.65, 8.27, 1.44], "O18": [6.28, 3.87, 9.94], "O19": [6.14, 5.51, 0.68], "O20": [3.11, 7.39, 8.04], "O21": [9.28, 5.94, 2.8], "O22": [1.87, -0.03, 10.65], "O23": [9.98, 3.54, 9.46], "O24": [7.25, 4.32, 3.04], "O25": [9.88, 3.52, 2.8], "O26": [8.43, 2.85, 4.96], "O27": [3.79, 1.83, 3.54], "O28": [4.26, 0.06, 5.82], "O29": [0.79, 9.4, 8.11], "O30": [2.76, 4.32, 2.14], "O31": [4.85, 0.27, 10.2], "O32": [7.99, 2.65, 7.74], "O33": [5.07, 8.6, 1.82], "O34": [8.62, 4.3, 0.26], "O35": [10.56, 4.83, 5.13], "O36": [10.38, 7.06, 7.51], "O37": [-0.1, 9.56, 10.89], "O38": [4.64, -0.11, 1.82], "O39": [7.36, 7.9, 7.12], "O40": [9.51, 7.58, 5.26], "O41": [2.03, 5.76, 4.74], "O42": [10.84, 8.05, 3.03], "O43": [1.51, 5.67, 7.2], "O44": [3.31, 2.27, -0.01], "O45": [3.38, 6.04, 10.67], "O46": [-0.06, 10.22, 5.11], "O47": [5.37, 9.81, 4.08], "O48": [7.79, 2.05, 1.37], "O49": [1.08, 4.5, 9.56], "O50": [0.58, 5.94, 2.25], "O51": [5.66, 3.14, 6.14], "O52": [4.26, 6.37, 3.05], "O53": [8.23, 5.36, 8.29], "O54": [10.3, 0.76, 1.53], "O55": [6.51, 0.71, 7.27], "O56": [1.75, 1.97, 8.68], "O57": [1.31, 8.18, 5.63], "O58": [0.87, 3.44, 4.14], "O59": [4.16, 7.89, 5.22], "O60": [0.0, 1.75, 10.65], "O61": [-0.08, 3.71, 1.16], "O62": [7.08, 7.5, 3.71], "O63": [2.76, 10.75, 8.67], "O64": [1.24, 7.51, 9.92], "O65": [10.34, 6.47, 0.13], "O66": [8.16, 1.45, 9.95], "O67": [2.15, 7.98, 2.87], "O68": [8.76, 9.84, 3.85], "O69": [7.89, 5.47, 5.55], "O70": [9.85, 9.88, 6.76], "O71": [5.2, 9.53, 7.87], "O72": [10.32, 0.97, 8.2], "O73": [2.59, 10.44, 4.03], "O74": [3.85, 4.58, 8.75], "O75": [2.52, 3.27, 6.22], "Ta76": [1.1, 9.34, 3.69], "Ta77": [3.37, 2.61, 1.91], "Ta78": [4.61, 0.02, 3.74], "Ta79": [1.64, 9.44, 9.86], "Ta80": [-0.04, 2.52, 2.77], "Ta81": [3.16, 1.22, 9.7], "Ta82": [8.88, 4.51, 4.22], "Ta83": [5.29, 7.96, 3.55], "Ta84": [5.01, 10.03, 0.52], "Ta85": [5.13, 5.49, 10.12], "Ta86": [-0.27, 8.85, 6.7], "Ta87": [9.63, 10.88, 5.09], "Ta88": [9.72, 8.22, -0.1], "Ta89": [4.08, 3.7, 7.03], "Ta90": [6.92, 3.82, 1.33], "Ta91": [2.92, 6.97, 6.23], "Ta92": [0.11, 2.85, 9.08], "Ta93": [0.8, 4.33, 5.88], "Ta94": [4.39, 11.24, 7.65], "Ta95": [8.16, 3.8, 9.28], "Ta96": [2.38, 6.06, 2.94], "Ta97": [8.63, 6.63, 6.84], "Ta98": [8.56, 0.57, 0.56], "Ta99": [8.53, 0.69, 8.09], "Ta100": [6.61, 8.67, 8.83], "Ta101": [0.32, 0.05, 0.55], "Ta102": [9.0, 7.9, 3.32], "Ta103": [2.12, 6.02, 9.21], "Ta104": [7.01, 1.89, 5.72], "Nb105": [10.36, 4.92, 1.32]}}, "gap_in_hse06_ev": 4.85, "gap_in_r2scan_ev": 3.75, "levels": [{"charges": "+1/0", "above_valence_edge_in_hse06_ev": 1.0, "below_conduction_edge_in_hse06_ev": 3.86, "above_valence_edge_in_r2scan_ev": 0.32, "notes_on_hse06": ["Here the spin changes on the atoms beside the Nb, and hardly on the Nb itself."]}, {"charges": "0/−1", "above_valence_edge_in_hse06_ev": 3.98, "below_conduction_edge_in_hse06_ev": 0.87, "above_valence_edge_in_r2scan_ev": 3.31}, {"charges": "−1/−2", "above_valence_edge_in_hse06_ev": 4.88, "below_conduction_edge_in_hse06_ev": -0.03, "above_valence_edge_in_r2scan_ev": 3.78, "notes_on_hse06": ["Here it lies above the conduction edge, so charge −2 is at best metastable."]}], "vertical_levels": [{"from_charge": "+1", "to_charge": "0", "above_valence_edge_in_hse06_ev": 2.82, "below_conduction_edge_in_hse06_ev": 2.03}, {"from_charge": "0", "to_charge": "−1", "above_valence_edge_in_hse06_ev": 4.93, "below_conduction_edge_in_hse06_ev": -0.08, "notes_on_hse06": ["Here it lies within the conduction band."]}, {"from_charge": "−1", "to_charge": "0", "above_valence_edge_in_hse06_ev": 2.94, "below_conduction_edge_in_hse06_ev": 1.91}, {"from_charge": "−2", "to_charge": "−1", "above_valence_edge_in_hse06_ev": 4.07, "below_conduction_edge_in_hse06_ev": 0.79}], "u_by_charge_in_hse06_ev": {"−1": 0.89}, "states_in_hse06": [{"charge": "+1", "unpaired_electrons": 1, "carriers": "on or beside the defect", "lowest_of_the_charges_tried_at_fermi_levels": "below 1.00 eV", "formation_energy_in_r2scan_ev": 0.3, "correction_included_in_hse06_ev": 0.04, "bonds_of_the_added_Nb": "O at 1.86, O at 1.91, O at 1.94, O at 2.05, O at 2.06, O at 2.12 Å", "atoms_with_most_spin": [{"atom": "O50", "spin": 0.74, "from_the_added_atom_angstrom": 2.0, "bonds": "Nb at 2.05, Ta at 2.05 Å"}, {"atom": "O61", "spin": 0.25, "from_the_added_atom_angstrom": 1.9, "bonds": "Nb at 1.86, Ta at 2.11 Å"}], "unpaired_electrons_tried_in_either_method": [1], "starts": {"HSE06": 3, "r²SCAN": 8}, "largest_force_ev_per_angstrom": 0.027, "relaxed_positions_of_atoms_that_moved_over_0.15_angstrom": {"O50": [0.63, 5.83, 2.13], "O61": [-0.01, 3.9, 1.2], "O67": [2.01, 7.85, 2.8], "O73": [2.67, 10.26, 3.98], "Nb105": [10.19, 4.93, 1.24]}}, {"charge": "0", "unpaired_electrons": 0, "lowest_of_the_charges_tried_at_fermi_levels": "above 1.00 eV and below 3.98 eV", "formation_energy_in_r2scan_ev": 0.62, "bonds_of_the_added_Nb": "O at 1.83, O at 1.85, O at 1.94, O at 2.09, O at 2.15, O at 2.25 Å", "unpaired_electrons_tried_in_either_method": [0], "starts": {"HSE06": 1, "r²SCAN": 8}, "largest_force_ev_per_angstrom": 0.014}, {"charge": "−1", "unpaired_electrons": 1, "carriers": "on or beside the defect", "lowest_of_the_charges_tried_at_fermi_levels": "above 3.98 eV", "formation_energy_in_r2scan_ev": 3.93, "correction_included_in_hse06_ev": 0.06, "bonds_of_the_added_Nb": "O at 1.85, O at 1.97, O at 2.00, O at 2.17, O at 2.25, O at 2.28 Å", "atoms_with_most_spin": [{"atom": "Nb105", "spin": 0.74}], "unpaired_electrons_tried_in_either_method": [1], "starts": {"HSE06": 1, "r²SCAN": 7}, "largest_force_ev_per_angstrom": 0.021, "relaxed_positions_of_atoms_that_moved_over_0.15_angstrom": {"O18": [6.2, 3.91, 9.65], "O19": [6.1, 5.37, 0.62], "O34": [8.48, 4.19, 0.12]}}, {"charge": "−2", "unpaired_electrons": 2, "carriers": "on or beside the defect", "formation_energy_in_r2scan_ev": 7.71, "correction_included_in_hse06_ev": 0.23, "bonds_of_the_added_Nb": "O at 1.96, O at 2.01, O at 2.05, O at 2.21, O at 2.23, O at 2.37 Å", "atoms_with_most_spin": [{"atom": "Nb105", "spin": 1.35}], "other_minima": [{"uncorrected_energy_over_this_in_hse06_ev": -0.26, "unpaired_electrons": 2, "carriers": "some trapped elsewhere in the film"}, {"uncorrected_energy_over_this_in_hse06_ev": 0.11, "unpaired_electrons": 0, "carriers": "some trapped elsewhere in the film"}, {"uncorrected_energy_over_this_in_hse06_ev": 0.16, "unpaired_electrons": 0}], "unpaired_electrons_tried_in_either_method": [0, 2], "starts": {"HSE06": 4, "r²SCAN": 14}, "largest_force_ev_per_angstrom": 0.043, "relaxed_positions_of_atoms_that_moved_over_0.15_angstrom": {"O2": [5.28, 2.84, 1.57], "O18": [6.14, 3.93, 9.46], "O19": [6.03, 5.26, 0.6], "O30": [2.91, 4.25, 2.2], "O34": [8.38, 4.15, 0.06], "O48": [7.91, 2.01, 1.46], "O74": [3.7, 4.6, 8.73]}}]}